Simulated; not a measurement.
{"formula": "AlSiP", "space_group": "R3m", "property": "lattice thermal conductivity", "of": {"temperature_K": 600}, "method": {"name": "the phonons' Boltzmann equation with three-phonon, four-phonon and isotope scattering, and wave-like tunnelling between branches, on forces from r²SCAN", "program": "The DFT code, phono3py 4.13 and FourPhonon 1.3, with our own scripts for the force constants", "known_error": "In our test of r²SCAN near 300 K on 44 crystals that are bonded in three dimensions, it lay typically 13% above single crystals' measured values and 50% above polycrystals', and one in ten was off by a factor of 2."}, "notes": ["The crystal is taken as perfectly ordered, and any mixing of its elements on one kind of site, as in a solid solution, would usually lower the conductivity, and greatly if their masses differ widely.", "The conductivity is a mean over directions, for the perfect lattice as it is at 0 K, whether or not that survives to this temperature.", "The force constants were fitted to the forces in 186 randomly displaced supercells, with Born charges found by perturbation theory with r²SCAN.", "The strongest bonds set the cubic forces' share, which says little of a loosely held atom.", "The carriers' medians are weighted by the heat that each mode carries, and that of the free path needn't be the product of the other two. These medians follow whichever modes still carry the heat, so more scattering can raise them.", "Branches are counted from the lowest at each wavevector.", "The phonons' mesh has 2,025 wavevectors, and a listed mode's share of the heat is that of all its equivalent wavevectors together. The modes nearest Γ also stand for the longer waves that the mesh misses, so their shares, and those of the lowest frequencies, depend on the mesh.", "The grains' walls are taken to scatter every phonon. The values by axis within one grain have the bulk crystal's tunnelling.", "An element's sites are numbered in the order in which the structure lists them.", "Wavevectors q are in the reciprocal axes of the conventional cell.", "The remaining notes are on the crystal's structure and ground state.", "The gap in r²SCAN is typically 20 to 30% too narrow, by our tests."], "values": {"conductivity_W_per_m_K": 35, "conductivity_by_axis_W_per_m_K": {"a": 38, "b": 38, "c": 29}, "isotopically_pure_conductivity_W_per_m_K": 35, "conductivity_in_100_nm_grains_W_per_m_K": 18, "conductivity_by_axis_within_one_100_nm_grain_W_per_m_K": {"a": 20, "b": 20, "c": 14}, "frequency_below_which_heat_is_carried_in_100_nm_grains_cm-1": {"50%": 147, "90%": 259}, "percent_of_heat_by_the_lowest_three_branches_in_100_nm_grains": 44, "lattice_thermal_diffusivity_mm2_per_s": 18, "isochoric_heat_capacity_MJ_per_m3_K": 1.91, "heat_carriers": {"median_free_path_nm": 75, "median_speed_km_per_s": 4.4, "median_lifetime_ps": 18, "percent_of_heat_capacity_that_carries_half_the_heat": 2.1}, "frequency_below_which_heat_is_carried_cm-1": {"50%": 108, "90%": 211}, "percent_of_heat_by_frequency_cm-1": {"0 to 50": 14, "50 to 100": 34, "100 to 150": 22, "150 to 200": 18, "200 to 250": 6, "250 to 300": 2, "over 300": 4}, "percent_of_heat_by_branch": {"1": 21, "2": 21, "3": 20, "4": 7, "5": 7, "6": 7, "7 to 18": 17}, "modes_that_carry_the_most_heat": [{"branch": 3, "at": "q = (1/15, 0, 0)", "equivalent_wavevectors": 6, "frequency_cm-1": 57, "speed_km_per_s": 8.4, "lifetime_ps": 79, "percent_of_heat": 3.4}, {"branch": 3, "at": "q = (0, 1/15, 1/3)", "equivalent_wavevectors": 6, "frequency_cm-1": 62, "speed_km_per_s": 8.0, "lifetime_ps": 78, "percent_of_heat": 2.5}, {"branch": 3, "at": "q = (1/15, 0, 1/3)", "equivalent_wavevectors": 6, "frequency_cm-1": 65, "speed_km_per_s": 8.3, "lifetime_ps": 64, "percent_of_heat": 2.2}, {"branch": 1, "at": "q = (1/15, 0, 0)", "equivalent_wavevectors": 6, "frequency_cm-1": 29, "speed_km_per_s": 4.3, "lifetime_ps": 170, "percent_of_heat": 2.0}, {"branch": 2, "at": "q = (1/15, 0, 0)", "equivalent_wavevectors": 6, "frequency_cm-1": 32, "speed_km_per_s": 4.6, "lifetime_ps": 130, "percent_of_heat": 1.7}, {"branch": 2, "at": "q = (1/15, 0, 1/3)", "equivalent_wavevectors": 6, "frequency_cm-1": 38, "speed_km_per_s": 5.2, "lifetime_ps": 110, "percent_of_heat": 1.5}, {"branch": 3, "at": "q = (1/15, 1/15, 1/3)", "equivalent_wavevectors": 12, "frequency_cm-1": 99, "speed_km_per_s": 7.4, "lifetime_ps": 33, "percent_of_heat": 1.3}, {"branch": 2, "at": "q = (0, 1/15, 1/3)", "equivalent_wavevectors": 6, "frequency_cm-1": 39, "speed_km_per_s": 5.2, "lifetime_ps": 98, "percent_of_heat": 1.3}], "heat_capacity_weighted_anharmonic_linewidth_percent_of_frequency": 0.77, "cubic_forces_at_classical_thermal_displacements_percent_of_harmonic": 21, "four_phonon_percent_of_heat_carrying_phonons_scattering": 15, "tunnelling_percent_of_conductivity": 0}, "structure": {"cell": {"a": 3.856, "c": 28.693}, "sites": [["Al", "3a", 0, 0, 0], ["Al", "3a", 0, 0, 0.4445], ["Si", "3a", 0, 0, 0.2194], ["Si", "3a", 0, 0, 0.9133], ["P", "3a", 0, 0, 0.1397], ["P", "3a", 0, 0, 0.3623]], "relaxed_in": "r²SCAN", "starting_structure": "a calculated one from the Alexandria database"}, "ground_state": {"method": "r²SCAN", "program": "dft", "energy_above_hull_meV_per_atom": 61, "magnetic_order": "none"}, "notes_on_the_results": {"notes": ["The conductivity would be 19% higher without four-phonon scattering, and 2% lower in the relaxation-time approximation.", "Our own correction for the longest sound waves, which phono3py's mesh samples poorly, gives 8% of the conductivity.", "By the fitted force constants, the lowest optical mode at Γ is 99 cm⁻¹, moving the atoms mostly perpendicular to c, with 49% of its kinetic energy on P (34% on P2 and 15% on P1) and 42% on Al (31% on Al1 and 12% on Al2); and the lowest mode of the waves that double the cell, at q = (0, 0, 3/2), is 64 cm⁻¹, moving the atoms mostly perpendicular to c, with 51% of its kinetic energy on Si (26% on Si1 and 25% on Si2), 27% on P (27% on P1) and 22% on Al (21% on Al2).", "A separate calculation of its harmonic spectrum, by frozen waves, found no imaginary mode at its own wavevectors."]}, "run_times": {"this_property": ["Drawing of randomly displaced supercells: 1 s on 4 vCPUs (Intel Xeon).", "r²SCAN single point, 182 runs: from 7 s (18 atoms, 18 k-points) to 20 s (30 atoms, 12 k-points) on 4 vCPUs (AMD EPYC), summing to 37 min.", "r²SCAN single point, 8 runs: from 6 s to 11 s (both of those: 30 atoms, 20 k-points) on 16 vCPUs, summing to 67 s.", "r²SCAN DFPT permittivity and Born charges with their ground state (6 atoms, 121 k-points, further k-points of its own for the field's response): 41 s on 4 vCPUs (AMD EPYC).", "phono3py and FourPhonon, phonon Boltzmann transport with three-phonon scattering and randomly sampled four-phonon processes, after a fit of force constants to given forces (6 atoms, 2,025 three-phonon q-points): 3.9 min on 16 vCPUs (AMD EPYC).", "Together these used 3.9 vCPU-hours."]}}